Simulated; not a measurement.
{"formula": "Ag3TiBr2F6", "space_group": "C2/m", "property": "electric field gradients and quadrupole couplings", "method": {"name": "r²SCAN", "program": "dft", "known_error": "In our tests on 74 crystals, none a known magnet or with a U, 83 quadrupole couplings lay typically 10% from the measured ones, but small ones can be far off, and in four salts with nearly degenerate d orbitals Fe's Mössbauer splittings were mostly 1.6 to 3 times too large."}, "notes": ["The gradients are for atoms at rest. Vzz is the tensor's principal value of largest size. A coupling is the size of eQVzz/h, for the isotope's tabulated quadrupole moment Q (Stone, IAEA, INDC(NDS)-0833, 2021). A site's number counts its element's sites in the structure's order.", "The gradients are those of the magnetic state, whose order, uneven filling of the orbitals or slight distortion can give a site a gradient or an asymmetry that the structure's symmetry forbids. Where it makes a site's atoms differ, the largest is given. An NQR line leaves out the hyperfine field of that order, which would split it.", "The remaining notes are on the crystal's structure and ground state.", "Without a U, r²SCAN can turn an insulating oxide or halide with moments into a metal.", "r²SCAN can give a metal moments that are too large, or that the real one lacks, and can choose the wrong order."], "caution": "Some of these results are doubtful; see the notes after them.", "values": {"sites": {"Ag1": {"Vzz_1e21_V_per_m2": 8.01, "asymmetry": 0.03}, "Ag2": {"Vzz_1e21_V_per_m2": -6.29, "asymmetry": 0.97}, "Ti": {"Vzz_1e21_V_per_m2": 1.92, "asymmetry": 0.8, "isotope": "49Ti", "quadrupole_coupling_size_MHz": 11.5, "highest_NQR_line_MHz": 2.29}, "Br": {"Vzz_1e21_V_per_m2": 23.1, "asymmetry": 0.22, "Vzz_axis": "at 44° to its shortest bond (to Ag)", "isotope": "79Br", "quadrupole_coupling_size_MHz": 172, "highest_NQR_line_MHz": 86.9}, "F1": {"Vzz_1e21_V_per_m2": 3.85, "asymmetry": 0.08}, "F2": {"Vzz_1e21_V_per_m2": 5.81, "asymmetry": 0.59}}}, "structure": {"cell": {"a": 13.192, "b": 6.443, "c": 4.871, "beta": 88.42}, "sites": [["Ag", "2a", 0, 0, 0], ["Ag", "4f", 0.25, 0.25, 0.5], ["Ti", "2d", 0, 0.5, 0.5], ["Br", "4i", 0.1901, 0, 0.1236], ["F", "4i", 0.3787, 0, 0.7061], ["F", "8j", 0.0562, 0.2898, 0.7179]], "relaxed_in": "r²SCAN", "starting_structure": "a calculated one from the Alexandria database"}, "ground_state": {"method": "r²SCAN", "program": "dft", "energy_above_hull_meV_per_atom": 13, "magnetic_order": "ferromagnetic"}, "notes_on_the_results": {"notes": ["By Löwdin's projections, Br's p orbital along the axis of Vzz holds 1.68 electrons, and the two across it 1.84 each on average. These counts move charge from anions to cations, so they compare only between sites with like neighbours, and to about 0.03 electron. In our tests an imbalance of under 0.2 electron followed the gradient poorly.", "At Ag1, Ag2, Ti, F1 and F2, a coarser mesh of k-points may change the gradient by up to a quarter, or by 0.04 × 10²¹ V/m² where it is small.", "Where the asymmetry is near 1, Vzz's sign and axis say little.", "The remaining notes are on the crystal's structure and ground state.", "The ground state's Fermi level lies about 0.3 eV below a gap of about 2.6 eV, with 1 hole between them for every 12 atoms."]}, "run_times": {"this_property": ["r²SCAN single point with electric field gradients, 2 runs (12 atoms, spin-polarised): 63 s (432 k-points) and 2.9 min (960 k-points) on 16 vCPUs (Intel Xeon).", "r²SCAN single point (12 atoms, 576 k-points, spin-polarised): 1.7 min on 16 vCPUs (Intel Xeon).", "Together these used 90 vCPU-minutes."]}}